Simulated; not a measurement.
{"material": "amorphous SiO₂/largely crystalline HfO₂ with an oxide layer of 50% Ba and 50% Mg, at 10.9×10¹⁴ cations/cm²", "family": "thinner and thicker dipole layers between amorphous silica and largely crystalline hafnia", "design": {"dopant": "Ba", "codopant": "Mg", "share": 50, "cations": 12}, "added_cations_1e14_per_cm2": {"Ba": 5.44, "Mg": 5.44}, "method": "Learned potentials made this structure. NEP89 quenched the two films, and PET-MAD relaxed them, and then, with every mass set to 25 u, melted the middle of the stack at 5000 K, held it at 3200 K for 4.5 ps, cooled it to 1400 K in 9 ps and then to 100 K, and relaxed it. r²SCAN at 500 eV (PAW, Γ point, dipole correction) then relaxed it for up to 12 steps, towards 0.12 eV/Å. Atoms tagged 0 stayed where the potentials put them, and those tagged 2 moved as one body. The undoped stacks' and crystalline oxides' values were calculated beforehand in the DFT code, with the same PAW files. A threshold shift is the vacuum step of a blank, which is the same stack with a layer of HfO₂, less this stack's. The blank's layer has as many cations as this one. What HSE06 adds to the blank is taken from a blank with eight. No cell was tested for whether bonds still join the silica to the hafnia.", "check_against_measurements": "At this dose the method failed its check. With La, Al and Y, mean shifts from the blank were 0.37 V off, where predicting no shift gives 0.29, though the three came out in the measured order. From the stack with no layer, which wasn't the check's zero, they were 0.20 V off. The measured values were interpolated or scaled from other doses, and the other elements and quantities are unchecked at this one. No measured shift was compared for Ba. Measured with Mg alone, in other stacks: −0.2 V (Ritzenthaler et al., ICICDT 2015) and −0.5 V (Sato et al., VLSI Symposium 2008), both at unknown doses.", "limits": "There is no silicon channel, gate metal or fixed charge, and the layer was put at the interface by hand. The potentials have no explicit long-range electrostatics. PET-MAD's energies favour large dipoles more than r²SCAN's do, so it probably exaggerates differences between layers. The slab's free faces can set its gap. The melt's height is fixed by an assumed volume for each oxide, which the added thickness mostly repeats.", "note": "This is one small glass. Its step scatters from glass to glass by 0.6 to 1.2 V, depending on the layer, so only the mean of many is a prediction. A state's shares are as the DFT code divides it among the atoms, and another division would give other shares.", "zero_of_the_shifts": "The blank only adds HfO₂ to HfO₂, which should shift nothing, yet its vacuum step lies 0.41 ± 0.05 V from that of the stack with no layer, for an unknown cause. So the zero of these shifts is unsure by about that much, and those from the blank were mostly more negative than the measured ones.", "threshold_shift_of_all_cells_V": {"mean": -1.386, "standard_error": 0.094, "cells": 127, "mean_from_the_stack_with_no_layer": -0.976}, "r2SCAN": {"vacuum_step_hafnia_less_silica_eV": 0.785, "slab_gap_eV": 3.414, "highest_filled_state_shares": {"O": 0.95, "Si": 0.0, "Hf": 0.05, "Mg": 0.0, "Ba": 0.0}, "lowest_empty_state_shares": {"O": 0.61, "Si": 0.08, "Hf": 0.11, "Mg": 0.05, "Ba": 0.16}, "threshold_shift_V": -2.441, "largest_force_left_eV_per_angstrom": 0.074, "dopants": {"Ba": {"effective_coordination_number": 5.62, "oxygen_bond_angstrom": 2.726, "share_of_its_oxygens_on_Si": 0.54, "share_of_its_oxygens_on_Hf": 0.49}, "Mg": {"effective_coordination_number": 4.42, "oxygen_bond_angstrom": 2.032, "share_of_its_oxygens_on_Si": 0.6, "share_of_its_oxygens_on_Hf": 0.52}}, "Si_O_Si_bridges": 39, "oxygens_on_one_Si": 18, "O_O_bonds": 0}, "structure_from_the_learned_potentials": {"cell_angstrom": [10.5, 10.5, 30.0], "elements": "O Si O O Si O O O O O O O Si Si O O Si Si O O Si O O O O O O Si Si O Si Si O Si Si Si O Si O O O Si Si O O O O O Si Si O O Si Si O O O O O O Si O O O O Si O O O O Si O O O O Hf O O Hf O O O O O O O Hf O O O O O O Hf O O O O Hf O O O Hf Hf O O Hf Hf O O O O O O O O Hf O Hf O Hf Hf O Hf O Hf O Hf O Hf Hf O Hf O O Hf O Hf Hf O O Hf O Hf O Mg O Ba Ba O Ba Ba O O Mg O O Mg Ba Mg O O O O O Mg Ba Mg", "tags": "111010100010011100000100100111111011000101011111000100100001010010110010122222112211112221212122112212111122211111121222122221212111212122211211111111111111111111111111", "positions_angstrom": [[2.573, 5.487, 10.218], [3.999, 8.708, 12.239], [10.187, 2.061, 10.481], [10.174, 3.996, 5.21], [4.807, 2.463, 11.183], [6.128, 1.006, 5.688], [5.601, 1.511, 10.145], [4.032, 7.667, 8.311], [0.287, 7.834, 7.526], [8.171, 8.088, 7.875], [8.838, 2.082, 14.924], [9.475, 1.37, 5.601], [5.433, 10.312, 6.582], [3.131, 4.168, 9.487], [9.8, 8.521, 9.877], [8.408, 1.76, 12.307], [9.619, 8.668, 8.276], [2.504, 10.096, 6.844], [2.319, 4.42, 5.588], [2.261, 8.677, 6.042], [0.765, 8.012, 5.981], [6.816, 6.713, 9.95], [1.303, 0.606, 6.471], [10.314, 9.224, 5.371], [0.554, 6.705, 11.57], [5.412, 8.695, 6.264], [7.575, 3.194, 5.512], [2.091, 6.761, 11.061], [8.02, 1.243, 13.788], [4.22, 4.432, 14.21], [0.577, 7.583, 15.842], [8.553, 2.18, 10.749], [10.37, 4.485, 9.792], [4.936, 7.294, 7.007], [5.663, 4.445, 13.497], [0.664, 3.386, 10.674], [6.409, 2.52, 7.814], [6.594, 1.3, 8.875], [6.242, 6.45, 7.454], [2.021, 3.016, 9.785], [8.523, 5.543, 8.434], [9.969, 7.994, 11.436], [10.264, 0.127, 6.255], [8.018, 1.127, 9.606], [0.871, 3.678, 12.204], [3.062, 9.631, 13.145], [6.189, 5.64, 12.487], [6.389, 1.272, 14.115], [9.132, 2.937, 5.918], [0.816, 5.0, 5.842], [6.099, 10.469, 8.065], [1.991, 7.971, 9.974], [6.217, 2.586, 6.189], [9.75, 4.507, 8.308], [3.264, 7.215, 12.1], [9.269, 3.171, 7.522], [0.504, 5.069, 7.44], [4.152, 6.164, 6.131], [0.719, 6.55, 5.278], [4.1, 9.207, 10.614], [3.755, 4.588, 6.361], [4.557, 3.84, 10.223], [2.544, 9.824, 8.436], [3.454, 4.271, 7.925], [4.334, 9.752, 15.757], [7.463, 6.754, 8.447], [5.68, 3.183, 12.346], [7.918, 3.624, 10.582], [3.888, 0.28, 6.441], [4.923, 3.544, 5.863], [3.283, 8.654, 9.309], [9.679, 10.195, 7.718], [8.884, 9.098, 19.124], [2.723, 2.411, 22.77], [10.497, 2.402, 22.965], [4.127, 7.652, 23.26], [2.755, 0.654, 24.721], [8.007, 0.654, 24.721], [5.217, 7.944, 19.267], [4.025, 6.284, 18.879], [10.491, 5.899, 22.969], [8.001, 4.153, 24.736], [1.6, 0.983, 20.126], [9.255, 7.578, 21.163], [4.328, 1.934, 18.987], [3.672, 7.742, 21.01], [9.374, 4.149, 23.26], [2.751, 4.151, 24.731], [0.316, 0.647, 24.78], [7.408, 8.554, 15.683], [2.714, 5.896, 22.773], [9.05, 5.884, 19.034], [7.964, 5.897, 22.775], [10.438, 4.288, 19.361], [7.974, 2.413, 22.775], [10.498, 9.397, 22.961], [1.949, 3.869, 19.558], [6.572, 7.651, 20.677], [1.465, 2.402, 24.353], [8.004, 7.65, 24.726], [6.52, 4.726, 20.023], [5.562, 7.657, 24.79], [7.636, 9.447, 17.551], [10.183, 0.374, 19.486], [6.804, 4.192, 14.627], [9.29, 4.314, 21.07], [4.127, 4.153, 23.26], [6.716, 2.405, 24.357], [5.244, 9.402, 22.968], [1.095, 6.156, 19.941], [0.723, 9.128, 15.266], [0.938, 9.134, 19.818], [9.264, 0.425, 17.534], [3.955, 4.123, 21.163], [6.236, 10.058, 18.906], [0.312, 7.65, 24.785], [9.202, 2.405, 16.977], [5.567, 0.653, 24.783], [9.379, 7.648, 23.257], [5.56, 4.153, 24.789], [10.264, 7.557, 19.359], [4.133, 0.655, 23.256], [2.752, 7.65, 24.728], [6.711, 5.902, 24.36], [5.248, 2.406, 22.967], [7.798, 5.903, 20.7], [5.24, 5.905, 22.974], [2.732, 9.645, 20.587], [2.722, 9.4, 22.772], [2.976, 5.766, 20.504], [4.743, 0.507, 17.6], [6.557, 0.404, 16.537], [1.464, 9.397, 24.352], [6.595, 7.639, 17.91], [7.974, 9.4, 22.773], [3.08, 2.375, 20.452], [0.31, 4.149, 24.786], [9.384, 0.649, 23.255], [6.714, 9.402, 24.354], [3.981, 0.616, 21.199], [9.047, 0.457, 21.042], [1.46, 5.897, 24.357], [5.512, 8.646, 12.865], [6.178, 9.768, 14.763], [8.642, 7.432, 12.139], [7.922, 9.134, 20.866], [4.451, 2.091, 16.335], [7.973, 5.846, 16.665], [3.163, 2.02, 14.182], [3.532, 1.739, 11.74], [9.329, 4.943, 13.163], [1.526, 0.263, 11.002], [0.041, 9.201, 12.302], [9.802, 2.362, 19.083], [9.621, 8.847, 14.045], [3.748, 9.464, 18.826], [10.289, 4.09, 17.256], [6.323, 2.526, 15.769], [3.283, 4.998, 16.736], [6.753, 7.395, 11.842], [7.467, 3.097, 17.288], [2.121, 7.054, 15.734], [9.947, 6.915, 14.845], [10.463, 7.508, 17.346], [8.184, 10.141, 13.861], [6.424, 4.822, 10.67], [6.943, 2.367, 20.278], [2.691, 8.884, 14.996]]}, "structure_after_r2SCAN": {"cell_angstrom": [10.5, 10.5, 30.0], "elements": "O Si O O Si O O O O O O O Si Si O O Si Si O O Si O O O O O O Si Si O Si Si O Si Si Si O Si O O O Si Si O O O O O Si Si O O Si Si O O O O O O Si O O O O Si O O O O Si O O O O Hf O O Hf O O O O O O O Hf O O O O O O Hf O O O O Hf O O O Hf Hf O O Hf Hf O O O O O O O O Hf O Hf O Hf Hf O Hf O Hf O Hf O Hf Hf O Hf O O Hf O Hf Hf O O Hf O Hf O Mg O Ba Ba O Ba Ba O O Mg O O Mg Ba Mg O O O O O Mg Ba Mg", "tags": "111010100010011100000100100111111011000101011111000100100001010010110010122222112211112221212122112212111122211111121222122221212111212122211211111111111111111111111111", "positions_angstrom": [[2.608, 5.43, 10.212], [4.011, 8.656, 12.189], [10.221, 1.994, 10.285], [10.174, 3.996, 5.21], [4.829, 2.399, 11.17], [6.128, 1.006, 5.688], [5.602, 1.442, 10.131], [4.032, 7.667, 8.311], [0.287, 7.834, 7.526], [8.171, 8.088, 7.875], [9.031, 1.8, 14.723], [9.475, 1.37, 5.601], [5.433, 10.312, 6.582], [3.159, 4.119, 9.481], [9.808, 8.503, 9.875], [8.489, 1.737, 12.164], [9.619, 8.668, 8.276], [2.504, 10.096, 6.844], [2.319, 4.42, 5.588], [2.261, 8.677, 6.042], [0.765, 8.012, 5.981], [6.805, 6.671, 9.935], [1.303, 0.606, 6.471], [10.314, 9.224, 5.371], [0.565, 6.61, 11.504], [5.412, 8.695, 6.264], [7.575, 3.194, 5.512], [2.1, 6.71, 11.024], [8.103, 1.084, 13.594], [4.305, 4.206, 14.154], [0.667, 7.283, 15.654], [8.605, 2.126, 10.607], [10.404, 4.458, 9.779], [4.936, 7.294, 7.007], [5.74, 4.293, 13.446], [0.697, 3.292, 10.576], [6.409, 2.52, 7.814], [6.594, 1.3, 8.875], [6.242, 6.45, 7.454], [2.057, 2.952, 9.701], [8.523, 5.543, 8.434], [9.991, 7.91, 11.42], [10.264, 0.127, 6.255], [8.031, 1.046, 9.527], [0.893, 3.473, 12.122], [3.085, 9.571, 13.108], [6.231, 5.535, 12.469], [6.49, 1.137, 13.978], [9.132, 2.937, 5.918], [0.816, 5.0, 5.842], [6.099, 10.469, 8.065], [1.991, 7.921, 9.938], [6.217, 2.586, 6.189], [9.75, 4.507, 8.308], [3.273, 7.17, 12.057], [9.269, 3.171, 7.522], [0.504, 5.069, 7.44], [4.152, 6.164, 6.131], [0.719, 6.55, 5.278], [4.085, 9.196, 10.592], [3.755, 4.588, 6.361], [4.579, 3.77, 10.198], [2.544, 9.824, 8.436], [3.454, 4.271, 7.925], [4.465, 9.467, 15.598], [7.463, 6.754, 8.447], [5.804, 3.1, 12.24], [7.952, 3.559, 10.402], [3.888, 0.28, 6.441], [4.923, 3.544, 5.863], [3.266, 8.647, 9.299], [9.679, 10.195, 7.718], [8.988, 8.713, 18.871], [2.792, 2.006, 22.526], [10.566, 1.998, 22.72], [4.196, 7.248, 23.016], [2.824, 0.249, 24.476], [8.076, 0.25, 24.477], [5.289, 7.547, 18.994], [4.111, 5.9, 18.643], [10.56, 5.495, 22.725], [8.07, 3.749, 24.491], [1.69, 0.591, 19.902], [9.339, 7.188, 20.914], [4.42, 1.581, 18.796], [3.777, 7.351, 20.765], [9.443, 3.745, 23.016], [2.82, 3.747, 24.486], [0.385, 0.243, 24.535], [7.684, 8.398, 15.377], [2.783, 5.492, 22.528], [9.156, 5.493, 18.799], [8.033, 5.492, 22.53], [10.541, 3.913, 19.149], [8.042, 2.009, 22.53], [10.566, 8.993, 22.717], [2.05, 3.492, 19.326], [6.684, 7.262, 20.351], [1.533, 1.997, 24.108], [8.072, 7.246, 24.481], [6.609, 4.369, 19.731], [5.631, 7.252, 24.546], [7.752, 9.15, 17.34], [10.292, -0.004, 19.253], [6.913, 3.995, 14.524], [9.369, 3.915, 20.825], [4.196, 3.749, 23.015], [6.784, 2.001, 24.113], [5.312, 8.997, 22.724], [1.202, 5.768, 19.704], [0.762, 8.861, 15.188], [1.052, 8.752, 19.538], [9.383, 0.075, 17.292], [4.049, 3.732, 20.922], [6.381, 9.777, 18.712], [0.381, 7.246, 24.54], [9.327, 2.064, 16.786], [5.636, 0.249, 24.538], [9.448, 7.244, 23.013], [5.629, 3.749, 24.544], [10.37, 7.175, 19.147], [4.202, 0.251, 23.012], [2.82, 7.246, 24.483], [6.78, 5.498, 24.116], [5.317, 2.002, 22.723], [7.888, 5.506, 20.459], [5.309, 5.5, 22.729], [2.824, 9.253, 20.362], [2.79, 8.996, 22.527], [3.073, 5.378, 20.295], [4.86, 0.165, 17.445], [6.67, 0.144, 16.359], [1.532, 8.993, 24.108], [6.609, 7.381, 17.543], [8.042, 8.996, 22.528], [3.155, 1.987, 20.25], [0.378, 3.744, 24.542], [9.453, 0.245, 23.01], [6.782, 8.998, 24.11], [4.063, 0.219, 20.956], [9.147, 0.059, 20.792], [1.528, 5.493, 24.112], [5.529, 8.552, 12.769], [6.308, 9.612, 14.596], [8.664, 7.323, 12.089], [8.006, 8.76, 20.616], [4.515, 1.786, 16.179], [8.101, 5.546, 16.477], [3.125, 1.812, 14.183], [3.552, 1.698, 11.739], [9.326, 4.777, 13.015], [1.496, 0.21, 11.1], [0.094, 9.067, 12.322], [9.916, 1.993, 18.855], [9.529, 8.615, 14.056], [3.874, 9.097, 18.597], [10.5, 3.7, 17.012], [6.362, 2.319, 15.656], [3.159, 4.64, 16.639], [6.777, 7.299, 11.83], [7.615, 2.794, 17.101], [2.22, 6.794, 15.536], [10.052, 6.631, 14.639], [10.545, 7.091, 17.136], [8.205, 9.982, 13.513], [6.445, 4.738, 10.642], [7.029, 1.993, 20.063], [2.761, 8.65, 14.923]]}, "run_times": ["melt and quench of 2 cells with the learned potential PET-MAD, 64 runs (168 atoms): 2,081 to 5,093 s each on 4 vCPUs (AMD EPYC, Intel Xeon).", "r²SCAN relaxation, 127 runs (168 atoms): 87 to 958 s each on 16 vCPUs (AMD EPYC, Intel Xeon).", "HSE06 single point, 4 runs (168 atoms): 447 to 773 s each on 16 vCPUs (AMD EPYC, Intel Xeon)."]}